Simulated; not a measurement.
{"formula": "Rb3Tm2Cu4Br13", "space_group": "Pn-3", "property": "effective masses", "method": {"name": "r²SCAN+rVV10 without spin–orbit coupling or phonons, as the bare bands' conductivity masses, averaged over each edge's carriers at 300 K", "program": "Our DFT code and BoltzTraP2 26.3.1"}, "notes": ["The distance to the next band is the least at one k-point, among the states within 0.1 eV of the edge.", "Real 4f levels, which are left out, can lie within the gap, and then take the place of a band edge.", "Spin–orbit coupling splits a degenerate valence top, and in our tests on nine cubic crystals made the holes' density-of-states mass 1.8 times lighter.", "The remaining notes are on the crystal's structure and ground state.", "Tm is calculated as trivalent, with its 4f electrons held in the core, so their moment and levels are left out. Its PAW file is pslibrary's, regenerated with an added f projector that was set by agreement with VASP.", "r²SCAN+rVV10 puts Cu's and Ag's filled d levels too high, so such a compound's gap is typically 1 to 2 eV too narrow, and can close."], "caution": "Some of these results are doubtful; see the notes after them.", "values": {"electron_mass_mₑ": 0.42, "electron_density_of_states_mass_mₑ": 0.39, "effective_density_of_conduction_states_at_300_K_per_cm3": 6.1e+18, "conduction_bottom_at": "Γ", "distance_to_the_next_conduction_band_eV": 0.28, "hole_mass_mₑ": 12, "hole_density_of_states_mass_mₑ": 12, "effective_density_of_valence_states_at_300_K_per_cm3": 1.1e+21, "valence_top_at": "Γ", "distance_to_the_next_valence_band_eV": 0.0}, "structure": {"origin_choice": 2, "cell": {"a": 10.889}, "sites": [["Rb", "6d", 0.25, 0.75, 0.75], ["Tm", "4b", 0, 0, 0], ["Cu", "8e", 0.3781, 0.3781, 0.3781], ["Br", "2a", 0.25, 0.25, 0.25], ["Br", "24h", 0.0146, 0.2503, 0.9733]], "relaxed_in": "r²SCAN+rVV10", "starting_structure": "a measured one from the Crystallography Open Database"}, "ground_state": {"method": "r²SCAN+rVV10", "program": "our DFT code", "energy_above_hull_meV_per_atom": 10, "magnetic_order_without_4f_moments": "none"}, "notes_on_the_results": {"notes": ["Three bands meet at the valence top, to within 5 meV.", "The remaining notes are on the crystal's structure and ground state.", "r²SCAN binds monovalent Cu in halides too weakly against divalent Cu and the metal, by 0.3 to 0.5 eV for each Cu atom in our tests against measurement. So it makes the real CuCl, CuBr and CuI unstable, and halides with less Cu too stable. Tm's empty 4f level may really lie below the conduction band, and narrow the gap."], "on_the_method": {"known_error": "We have no test on bands as narrow as its holes', whose masses depend strongly on the functional, and whose real carriers often hop as small polarons."}}, "run_times": {"this_property": ["Our DFT code, r²SCAN+rVV10 single point with band energies, 6 runs (44 atoms, 3×3×3 k-mesh): from 12 s (bands at 2 k-points) to 3.2 min (bands at 320 k-points) on 16 vCPUs (AMD EPYC), summing to 8.4 min.", "BoltzTraP2, band interpolation and Boltzmann transport (44 atoms, 21 bands, 84 irreducible k-points): 6 s on 4 vCPUs (AMD EPYC).", "Together these used 2.2 vCPU-hours."]}}